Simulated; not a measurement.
{"formula": "BaGe2As2", "space_group": "P4_2mc", "property": "point defect", "of": {"defect": "Sn on As's site"}, "method": {"name": "HSE06 supercell at one k-point, with the atoms held where r²SCAN+rVV10 left them after a search in PBEsol, and corrected for its size", "program": "VASP 6.6.1, with our DFT code for the band gap and the permittivities, and pydefect 0.10.1 for the correction", "known_error": "Only two deep acceptors' levels were checked, which were 0.06 and 0.13 eV deeper than measured."}, "notes": ["Charges from +1 to −3 were calculated, in a supercell of 60 atoms whose images lie 11.1 Å apart. There, at one mean-value k-point, away from Γ, VASP relaxed twelve defect structures with PBEsol, and then, with r²SCAN+rVV10, the best at each charge that the defect held. A relaxation stops, often at its first step in the second functional, once it is predicted to gain under 4 meV more in the first or 8 meV in the second, and that gain is counted. One that runs out of steps may have up to 50 meV left. The size correction (after Kumagai and Oba) uses a static permittivity of 17 to 21 by axis.", "Only the nearest neighbours are listed, so longer bonds may be left out."], "caution": "The crystal's structure or ground state is in some doubt; see the notes after the results.", "values": {"host_band_gap_eV": 0.7, "stable_charges": [0, -1], "transition_levels": [{"charges": "0/-1", "above_valence_band_eV": 0.36, "below_conduction_band_eV": 0.34}]}, "structure": {"cell": {"a": 7.815, "c": 8.663}, "sites": [["Ba", "2a", 0, 0, 0], ["Ba", "2c", 0, 0.5, 0.023], ["Ge", "4e", 0.1633, 0.5, 0.6076], ["Ge", "4e", 0.3346, 0.5, 0.3673], ["As", "8f", 0.2307, 0.2457, 0.7555]], "relaxed_in": "r²SCAN+rVV10", "starting_structure": "a measured one from the Crystallography Open Database"}, "ground_state": {"method": "r²SCAN+rVV10", "program": "our DFT code", "energy_above_hull_meV_per_atom": 0, "magnetic_order": "none"}, "notes_on_the_results": {"notes": ["VASP then ran HSE06 on three of the defect's structures and on the perfect cell, with the atoms held. Those are the states that were stable in r²SCAN or might become so, and the hybrid hasn't tested any other charge. The valence-band top is the perfect cell's highest level, moved by r²SCAN's step from its k-point to the true top, and the gap of 0.7 eV is HSE06's by our DFT code.", "As the Fermi level rises through the gap, the defect's charge goes from 0 to −1. (0/−1) lies 0.36 eV above the valence-band top and 0.34 eV below the conduction-band bottom. No positive state was found to be stable in the gap (though the crossing (+1/0) lies only 0.19 eV inside the valence band).", "Counting from the valence-band top, the study from r²SCAN+rVV10's energies, in the same gap, has (0/−1) at 0.29 eV.", "At a charge of −1, it has 2 Ge at 2.58 Å, where As had 2 Ge at 2.42 Å. At a charge of 0, with one unpaired electron and 53% of the atoms' spin on one Sn, it has 2 Ge at 2.61 Å, where As had 2 Ge at 2.42 Å.", "The remaining notes are on the crystal's structure and ground state.", "In r²SCAN+rVV10, a gap as narrow as this crystal's is often half the real one, or less."]}, "run_times": {"this_property": ["Our DFT code, r²SCAN single point, 2 runs (20 atoms): 18 s (3×3×3 k-mesh) and 43 s (5×5×5 k-mesh) on 4 vCPUs (AMD EPYC).", "Our DFT code, r²SCAN single point with band energies, 2 runs (20 atoms, 48 k-points): 18 s (bands at 16 k-points) and 30 s (bands at 46 k-points) on 16 vCPUs (AMD EPYC).", "Our DFT code, r²SCAN single point with band energies (20 atoms, 32 k-points, bands at 4 k-points): 26 s on 4 vCPUs (AMD EPYC).", "Our DFT code, HSE06 single point with band energies (20 atoms, 32 k-points, bands at 1 k-point): 2.2 min on 32 vCPUs (AMD EPYC).", "Our DFT code, r²SCAN DFPT Γ-point phonons, permittivity and Born charges with their ground state (20 atoms, 5×5×5 k-mesh, further k-points of its own for the field's response): 7.5 min on 16 vCPUs (AMD EPYC).", "pydefect, finite-size charge corrections, 14 runs: 2 to 3 s each on 4 vCPUs, summing to 35 s.", "Its runs, timed or not, include those on the perfect crystal, and the semilocal search for the defect's structures."]}}